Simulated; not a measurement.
{"formula": "KLiP2O6", "space_group": "P2_1/c", "property": "Bader charges", "method": {"name": "r²SCAN, with Bader's analysis of the density", "program": "our DFT code", "known_error": "In our tests on over 100 crystals, our DFT code's and VASP's mean charges of an element differed by 0.01 e in the median, and by about 0.3 e at most, in perchlorates, where our DFT code's match a calculation with all the electrons."}, "notes": ["A Bader charge is not an oxidation state: in a salt it's usually smaller, and in an alloy it also counts how the atoms share the space.", "Our own script averages the atoms' charges, and gives any maximum of the density on a bond between two like atoms of a non-metal or metalloid to those atoms.", "The remaining notes are on the crystal's structure and ground state.", "A real form can lie above another if it is made at high pressure or temperature. DFT can also misrank two forms, as r²SCAN puts rutile above anatase, and hcp Co above bcc.", "The gap in r²SCAN is typically 20 to 30% too narrow, by our tests."], "caution": "The crystal's structure or ground state is in some doubt; see the notes after the results.", "structure": {"cell": {"a": 13.722, "b": 5.519, "c": 15.439, "beta": 108.45}, "sites": [["K", "4e", 0.1237, 0.1746, 0.3692], ["K", "4e", 0.3746, 0.163, 0.6396], ["Li", "4e", 0.0726, 0.1835, 0.1392], ["Li", "4e", 0.4297, 0.1933, 0.8894], ["P", "4e", 0.1416, 0.6473, 0.516], ["P", "4e", 0.1444, 0.6832, 0.1938], ["P", "4e", 0.3398, 0.669, 0.4801], ["P", "4e", 0.3558, 0.6886, 0.8073], ["O", "4e", 0.0719, 0.6949, 0.4222], ["O", "4e", 0.0963, 0.5976, 0.7181], ["O", "4e", 0.1133, 0.6648, 0.0837], ["O", "4e", 0.1223, 0.0594, 0.7241], ["O", "4e", 0.1519, 0.1029, 0.0542], ["O", "4e", 0.2536, 0.7445, 0.0236], ["O", "4e", 0.2667, 0.7191, 0.2181], ["O", "4e", 0.2981, 0.6862, 0.8837], ["O", "4e", 0.3332, 0.0967, 0.9613], ["O", "4e", 0.3833, 0.0651, 0.2926], ["O", "4e", 0.4365, 0.6198, 0.3291], ["O", "4e", 0.4363, 0.7184, 0.0383]], "relaxed_in": "r²SCAN", "starting_structure": "a measured one from the Crystallography Open Database"}, "values": {"mean_charges_e": {"K": 0.91, "Li": 0.91, "P": 3.85, "O": -1.59}, "mean_basin_volumes_Å3": {"K": 20.9, "Li": 3.1, "P": 2.9, "O": 18.0}}, "ground_state": {"method": "r²SCAN", "program": "our DFT code", "energy_above_hull_meV_per_atom": 9, "magnetic_order": "none"}, "notes_on_the_results": {"notes": ["The remaining notes are on the crystal's structure and ground state.", "The crystal lies 9 meV per atom above another structure of this formula, a measured one (COD 1008946) in space group C2/c."]}, "run_times": {"this_property": ["Our DFT code, r²SCAN single point with Bader charges (80 atoms, 40 k-points): 69 s on 16 vCPUs (Intel Xeon)."]}}